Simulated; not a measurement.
{"formula": "BaTi4O9", "space_group": "Pmmn", "property": "quasiparticle band gap", "method": {"name": "G₀W₀ from r²SCAN with the DFT code's correction for the incomplete basis, without phonons or spin–orbit coupling, but for the values that name the coupling", "program": "The DFT code, with the basis correction from", "known_error": "In our tests on 28 compounds of Ti, V or Cr, G₀W₀ from r²SCAN with the basis correction and the self-energy's diagonal alone missed 9 measured band gaps by 0.3 eV on average (by 6% in the median) and by 0.9 at worst, and was too wide in 7 and too narrow in 2. It lay from 0.27 eV below to 2.61 eV above the 19 measured optical gaps, which excitons can lower, and differed from them by 32% in the median. Spin–orbit coupling was included in 24 of those tests."}, "notes": ["For the gap with spin–orbit coupling, each band edge is moved as the coupling moves it in r²SCAN.", "Excitons absorb light below this gap: by some tens of meV in a covalent semiconductor, by up to several tenths of an eV in an oxide, and by 1 to 4 eV where molecular ions or separate groups, such as NO₂⁻ or VO₄³⁻, hold them.", "Coordinates of k are in the reciprocal axes of the conventional cell."], "structure": {"origin_choice": 2, "cell": {"a": 3.786, "b": 14.571, "c": 6.323}, "sites": [["Ba", "2a", 0.25, 0.25, 0.2118], ["Ti", "4e", 0.25, 0.538, 0.695], ["Ti", "4e", 0.25, 0.6284, 0.248], ["O", "2b", 0.25, 0.75, 0.1604], ["O", "4e", 0.25, 0.0104, 0.3485], ["O", "4e", 0.25, 0.0994, 0.7593], ["O", "4e", 0.25, 0.5956, 0.938], ["O", "4e", 0.25, 0.6511, 0.5431]], "relaxed_in": "r²SCAN", "starting_structure": "a calculated one from the Materials Project"}, "values": {"band_gap_eV": 4.47, "gap_type": "indirect", "valence_top_at": "zone-boundary point k = (0.5, 0.5, 0.5)", "conduction_bottom_at": "Γ", "least_direct_gap_eV": 4.71, "least_direct_gap_at": "Γ", "numerical_error_eV": 0.25, "quasiparticle_weight_at_valence_top": 0.73, "quasiparticle_weight_at_conduction_bottom": 0.74, "gap_between_the_same_states_in_r²SCAN_eV": 3.23, "gap_between_the_same_states_with_bare_exchange_eV": 15.7, "band_gap_with_spin_orbit_eV": 4.47, "least_direct_gap_with_spin_orbit_eV": 4.7}, "measured": ["Measured: band gap 3.7 eV."], "ground_state": {"method": "r²SCAN", "program": "dft", "energy_above_hull_meV_per_atom": 9, "band_gap_eV": 3.23, "magnetic_order": "none"}, "notes_on_the_results": {"notes": ["On 18 k-points, with the screening and the empty bands cut off at 100 eV, G₀W₀'s gap is an unconverged 4.58 eV between the final edge states. Extrapolating the mesh, from 8 and 18 points, changes that by 0.00 eV. The DFT code's own correction for the incomplete basis, taken from two further runs on that finer mesh, one without it and one with it and with the program's own choice of bands and screening cutoff, changes it by −0.12 eV. An edge lies between the mesh's points, where the correction is interpolated. The numerical error is about ±0.25 eV, mostly from the basis. The basis's share of that error isn't measured for this crystal, but is taken as 40% of the correction, and at least 0.25 eV.", "The compact d levels of Ti converge very slowly with the basis in GW, so where they form a band edge, the gap rests on the DFT code's correction for that basis, and may be off by a few tenths of an eV. Its accuracy isn't established for Ti, where the error may be larger.", "Spin–orbit coupling changes r²SCAN's gap by under 0.02 eV.", "As is usual, this G₀W₀ takes only the self-energy's diagonal, and linearises the quasiparticle equation. The weights Z are from the runs without the basis correction.", "The DFT code gives the quasiparticle levels and their correction for the basis, and our own scripts extrapolate them in k-points and interpolate them onto a denser mesh of k-points."]}, "run_times": {"this_property": ["G₀W₀@r²SCAN quasiparticle energies with their ground state (28 atoms, 8 k-points, 904 bands, 100 eV screening cutoff): 92 s on 4 vCPUs (AMD EPYC).", "G₀W₀@r²SCAN quasiparticle energies with their ground state (28 atoms, 18 k-points, 904 bands, 100 eV screening cutoff): 59 s on 16 vCPUs (AMD EPYC).", "r²SCAN single point with band energies, 2 runs (28 atoms, 24 k-points): 16 s (bands at 1 k-point) and 25 s (bands at 7 k-points) on 4 vCPUs (AMD EPYC).", "G₀W₀@r²SCAN quasiparticle energies without the basis correction, with their ground state (28 atoms, 18 k-points, 904 bands, 100 eV screening cutoff): 8.8 min on 4 vCPUs (Intel Xeon).", "G₀W₀@r²SCAN quasiparticle energies with the basis correction, with their ground state (28 atoms, 18 k-points, 639 bands, 100 eV screening cutoff): 8.3 min on 4 vCPUs (Intel Xeon).", "r²SCAN+SOC single point with band energies (28 atoms, 24 k-points, with a search for the band edges over many further k-points): 45 s on 16 vCPUs (AMD EPYC).", "Together these used 1.8 vCPU-hours."]}}